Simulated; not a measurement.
{"formula": "Ti5Al", "space_group": "P-62m", "property": "relaxed structure and formation energy", "method": {"name": "r²SCAN", "program": "dft", "known_error": "On alloys and other crystals with few anions or none in our tests, it missed measured formation enthalpies by 0.05 eV per atom and volumes by 1.5% on average. Its competing phases and elements may have used one too. Put on one zero, their energies agreed within 0.13 meV per atom in nine of ten, but about one magnetic run in fifty ended in another state."}, "notes": ["A learned potential took the relaxation's first steps, and DFT finished it. No distortion of lower symmetry was looked for, except any that an order of spins or orbitals brings, so the crystal may be unstable against one.", "The hull is built from a list of measured and predicted phases of these elements, in the same method. Most of those were relaxed by a learned potential and then loosely by DFT, which in a few left the potential's cell as it was.", "In our tests the cohesive energies of 22 transition metals missed by 0.4 eV per atom on average, and a compound carries its elements' errors in proportion.", "The states at the Fermi level are averaged over about 0.1 eV.", "A label such as Ti1 counts that element's sites, in the structure's order.", "The formation energy is relative to ω-Ti (lower in r²SCAN than its usual form) and fcc Al.", "Our list of phases has no other structure of this formula, so none was compared."], "structure": {"cell": {"a": 5.027, "c": 4.632}, "sites": [["Ti", "2c", "1/3", "2/3", 0], ["Ti", "3g", 0.3202, 0, 0.5], ["Al", "1a", 0, 0, 0]], "relaxed_in": "r²SCAN", "before_relaxation": {"source": "a calculated one from the Open Quantum Materials Database", "space_group": "P-62m", "cell": {"a": 5.012, "c": 4.631}, "sites": [["Ti", "2c", "1/3", "2/3", 0], ["Ti", "3g", 0.3225, 0, 0.5], ["Al", "1a", 0, 0, 0]]}}, "values": {"formation_energy_eV_per_atom": -0.16, "energy_above_hull_meV_per_atom": 38, "cohesive_energy_eV_per_atom": 4.66, "band_gap_eV": 0.0, "states_at_fermi_level_per_eV_per_atom": 0.74, "unenhanced_sommerfeld_coefficient_mJ_per_K2_per_mol_of_atoms": 1.75, "density_g_per_cm3": 4.36, "volume_Å3_per_atom": 16.89, "magnetic_order": "none", "dimensions_of_bonding": 3, "is_polar": false, "nearest_neighbours_Å": {"Ti–Ti": 2.79, "Ti–Al": 2.82}, "neighbours": {"Ti1": "9 Ti (6 at 2.88 and 3 at 2.90 Å) and 3 Al at 2.90 Å [anticuboctahedron]", "Ti2": "10 Ti (2 at 2.79, 4 at 2.88 and 4 at 2.96 Å) and 2 Al at 2.82 Å [anticuboctahedron]", "Al": "12 Ti (6 at 2.82 and 6 at 2.90 Å) [anticuboctahedron]"}, "lowest_mixture_of_other_formulas": [{"formula": "Ti3Al", "space_group": "P6_3/mmc", "share_of_atoms": 0.667, "formation_energy_eV_per_atom": -0.296, "structure_is_from": "the Materials Project"}, {"formula": "Ti", "share_of_atoms": 0.333}], "energy_above_that_mixture_meV_per_atom": 38}, "notes_on_the_results": {"notes": ["The relaxed crystal is itself among the listed phases, one from OQMD.", "No lower state came from starting with parallel or opposed spins."]}, "run_times": {"relaxation_and_ground_state": ["The learned potential PET-MAD, first guess at the structure, which DFT may not use (6 atoms): 15 s on 4 vCPUs (AMD EPYC).", "r²SCAN single point, 11 runs: from 6 s (6 atoms, 392 k-points, light settings) to 3.7 min (12 atoms, 192 k-points, spin-polarised, light settings) on 4 vCPUs, summing to 7.4 min.", "r²SCAN single point (12 atoms, 192 k-points, spin-polarised, light settings): 23 s on 16 vCPUs (AMD EPYC).", "r²SCAN relaxation (6 atoms, 8×8×8 k-mesh, 5 steps): 13 s on 4 vCPUs (AMD EPYC).", "r²SCAN single point with band energies (6 atoms, 576 k-points, bands at 188 k-points): 31 s on 4 vCPUs (Intel Xeon).", "Together these used 40 vCPU-minutes."]}}